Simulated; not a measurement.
{"formula": "Gd4Al4O11", "space_group": "Pm", "property": "phonon spectrum", "method": {"name": "harmonic phonons by finite displacements in r²SCAN", "program": "The DFT code for the forces and phonopy 4.13 for the interpolation, with our own scripts for the force constants and sums", "known_error": "In our tests of r²SCAN on magnetic insulators, mostly with a U, the highest optical frequency at Γ, without any longitudinal shift, was typically 1% from the measured one and at worst 35% (17 crystals), and the entropy, which lacks the spins' part, up to 22% too low (4)."}, "notes": ["The force constants are from frozen waves at 8 distinct wavevectors, on a superlattice that is at least 10 Å across.", "The LO–TO splitting is from Born charges and ε∞ found by perturbation theory with PBEsol, on the crystal as relaxed in PBEsol, so the longitudinal modes and the highest frequency are less sure than the rest.", "The optical frequencies at Γ are without the shift of the longitudinal modes.", "The sums over the modes are given whether or not the crystal survives to each temperature, and leave out anharmonicity, thermal expansion and the spins' part.", "The forces are those of its calculated ferrimagnetic order at 0 K.", "An instability between the calculated wavevectors could be missed, as could a weak one to a uniform strain.", "The Debye temperature is that of a Debye spectrum with the same mean frequency, and can lie far from the usual one, which rests on the sound waves.", "The dispersion's lines are in the reciprocal axes of the conventional cell, and run from Γ up to the wave that doubles the primitive cell. A point with * is interpolated, which is least sure for the lowest branches, and can make a real mode imaginary. At ζ = 0 the longitudinal modes have their shift for that direction.", "Wavevectors q are in the reciprocal axes of the conventional cell.", "The remaining notes are on the crystal's structure and ground state.", "The gap in r²SCAN is typically 20 to 30% too narrow, by our tests.", "r²SCAN can choose the wrong magnetic order, or give one to a crystal that really has none."], "values": {"has_imaginary_modes": false, "highest_frequency_cm-1": 755, "optical_frequencies_at_gamma_cm-1": [88, 95, 97, 119, 124, 140, 142, 143, 168, 196, 198, 199, 204, 220, 222, 236, 248, 293, 306, 314, 330, 345, 358, 370, 371, 385, 402, 406, 418, 426, 427, 432, 446, 452, 471, 474, 477, 488, 492, 493, 502, 512, 534, 541, 565, 623, 630, 637, 638, 649, 656, 658, 708, 740], "highest_longitudinal_frequency_at_gamma_cm-1": 742, "frequencies_at_zone_boundary_cm-1": {"q = (1/2, 0, 1/2)": [73, 78, 90, 96, 107, 108, 111, 120, 120, 122, 153, 154, 241, 243, 246, 251, 259, 275, 304, 322, 332, 334, 336, 351, 354, 354, 359, 364, 374, 381, 391, 404, 406, 411, 416, 426, 441, 442, 475, 487, 509, 512, 521, 534, 538, 544, 610, 613, 617, 621, 640, 648, 653, 654, 670, 681, 725], "q = (0, 1/2, 0)": [73, 73, 77, 79, 109, 117, 121, 122, 131, 136, 137, 142, 201, 204, 213, 218, 224, 234, 255, 261, 274, 291, 318, 341, 359, 360, 368, 384, 384, 404, 414, 420, 427, 439, 444, 451, 453, 460, 473, 480, 494, 500, 527, 536, 536, 546, 546, 579, 604, 627, 630, 645, 646, 654, 704, 739, 744], "q = (1/2, 0, 0)": [79, 85, 94, 97, 98, 103, 115, 120, 133, 136, 136, 142, 225, 228, 235, 241, 257, 259, 268, 275, 293, 302, 325, 330, 339, 341, 361, 372, 383, 384, 388, 417, 428, 441, 445, 450, 452, 455, 479, 486, 487, 493, 531, 538, 558, 560, 562, 566, 577, 585, 614, 621, 650, 699, 709, 730, 748], "q = (0, 0, 1/2)": [82, 90, 92, 97, 98, 105, 123, 125, 132, 133, 134, 138, 232, 237, 237, 240, 252, 257, 268, 279, 304, 311, 326, 334, 349, 360, 368, 377, 379, 393, 399, 407, 431, 436, 443, 446, 448, 477, 488, 489, 492, 493, 534, 534, 556, 560, 569, 572, 575, 596, 601, 603, 650, 695, 706, 723, 744], "q = (0, 1/2, 1/2)": [86, 87, 92, 94, 99, 107, 108, 109, 130, 134, 134, 136, 216, 237, 240, 241, 249, 251, 253, 278, 317, 317, 337, 346, 348, 358, 359, 372, 394, 402, 410, 415, 417, 430, 438, 454, 461, 477, 478, 488, 492, 494, 510, 561, 567, 569, 573, 580, 582, 583, 588, 592, 596, 672, 725, 743, 754], "q = (1/2, 1/2, 1/2)": [86, 86, 89, 94, 108, 109, 109, 110, 131, 134, 139, 140, 252, 253, 262, 263, 284, 288, 294, 294, 311, 313, 323, 325, 361, 362, 373, 373, 382, 387, 388, 395, 404, 420, 429, 430, 456, 468, 471, 475, 485, 492, 518, 549, 554, 563, 567, 604, 618, 624, 627, 633, 635, 641, 698, 714, 727], "q = (1/2, 1/2, 0)": [86, 90, 99, 101, 104, 106, 112, 118, 124, 126, 127, 130, 220, 222, 243, 243, 256, 265, 266, 272, 288, 294, 305, 337, 338, 349, 364, 375, 391, 402, 403, 415, 424, 440, 442, 449, 454, 463, 469, 481, 484, 487, 516, 555, 564, 568, 574, 576, 585, 590, 596, 600, 611, 677, 727, 747, 755]}, "dispersion_cm-1": {"(ζ, 0, 0)": {"ζ = 0": [0, 0, 0, 89, 95, 99, 120, 124, 140, 142, 143, 168, 197, 199, 204, 219, 222, 236, 248, 264, 293, 306, 314, 331, 345, 358, 371, 374, 385, 402, 406, 419, 427, 430, 432, 452, 467, 473, 474, 485, 488, 492, 502, 512, 532, 541, 564, 580, 623, 631, 637, 638, 649, 656, 691, 709, 740], "ζ = 1/4*": [53, 62, 88, 92, 99, 104, 119, 123, 131, 138, 141, 152, 209, 211, 221, 223, 231, 253, 266, 273, 295, 300, 312, 323, 347, 350, 361, 377, 382, 391, 416, 420, 432, 433, 443, 450, 455, 457, 469, 482, 507, 508, 512, 514, 515, 534, 575, 595, 607, 608, 617, 624, 649, 686, 699, 720, 744], "ζ = 1/2": [79, 85, 94, 97, 98, 103, 115, 120, 133, 136, 136, 142, 225, 228, 235, 241, 257, 259, 268, 275, 293, 302, 325, 330, 339, 341, 361, 372, 383, 384, 388, 417, 428, 441, 445, 450, 452, 455, 479, 486, 487, 493, 531, 538, 558, 560, 562, 566, 577, 585, 614, 621, 650, 699, 709, 730, 748]}, "(0, ζ, 0)": {"ζ = 0": [0, 0, 0, 88, 95, 97, 119, 124, 140, 142, 143, 169, 196, 198, 200, 220, 222, 232, 246, 249, 306, 314, 327, 330, 345, 358, 370, 371, 385, 402, 418, 426, 427, 428, 446, 453, 471, 474, 477, 481, 491, 493, 499, 512, 534, 541, 565, 566, 623, 630, 638, 638, 650, 658, 681, 708, 742], "ζ = 1/4*": [45, 46, 68, 86, 93, 103, 120, 124, 137, 138, 140, 160, 192, 202, 213, 216, 226, 232, 245, 251, 302, 304, 315, 346, 353, 356, 367, 369, 383, 407, 419, 426, 431, 433, 441, 448, 464, 468, 475, 481, 491, 498, 514, 521, 535, 539, 558, 583, 609, 625, 633, 643, 649, 656, 693, 724, 744], "ζ = 1/2": [73, 73, 77, 79, 109, 117, 121, 122, 131, 136, 137, 142, 201, 204, 213, 218, 224, 234, 255, 261, 274, 291, 318, 341, 359, 360, 368, 384, 384, 404, 414, 420, 427, 439, 444, 451, 453, 460, 473, 480, 494, 500, 527, 536, 536, 546, 546, 579, 604, 627, 630, 645, 646, 654, 704, 739, 744]}, "(0, 0, ζ)": {"ζ = 0": [0, 0, 0, 89, 95, 97, 119, 126, 140, 142, 143, 168, 198, 199, 204, 218, 222, 236, 248, 264, 293, 306, 316, 330, 345, 359, 370, 371, 385, 402, 406, 421, 427, 432, 441, 448, 463, 474, 477, 488, 492, 492, 502, 512, 525, 541, 561, 565, 623, 635, 637, 649, 656, 658, 676, 709, 740], "ζ = 1/4*": [53, 62, 68, 98, 99, 111, 120, 124, 132, 137, 138, 153, 211, 214, 228, 230, 234, 240, 269, 283, 296, 301, 317, 336, 342, 356, 365, 376, 380, 392, 412, 413, 429, 435, 451, 458, 462, 467, 471, 485, 507, 509, 512, 515, 516, 531, 561, 590, 593, 616, 621, 640, 649, 680, 690, 717, 742], "ζ = 1/2": [82, 90, 92, 97, 98, 105, 123, 125, 132, 133, 134, 138, 232, 237, 237, 240, 252, 257, 268, 279, 304, 311, 326, 334, 349, 360, 368, 377, 379, 393, 399, 407, 431, 436, 443, 446, 448, 477, 488, 489, 492, 493, 534, 534, 556, 560, 569, 572, 575, 596, 601, 603, 650, 695, 706, 723, 744]}}, "density_of_states": {"bin_width_cm-1": 40, "percent_of_modes": [0, 2, 11, 8, 0, 5, 7, 6, 7, 7, 8, 8, 6, 5, 5, 6, 2, 3, 3]}, "mean_frequency_cm-1": 376, "mean_frequency_by_element_cm-1": {"Gd": 129, "Al": 417, "O": 451}, "debye_temperature_of_the_mean_frequency_K": 722, "widest_gap_cm-1": 23, "branch_groups": [{"branches": 12, "range_cm-1": [0, 169], "kinetic_energy_percent": {"Gd": 91}}, {"branches": 45, "range_cm-1": [192, 755], "kinetic_energy_percent": {"O": 72, "Al": 26}}], "zero_point_energy_meV_per_atom": 70.0, "vibrational_free_energy_meV_per_atom": {"50 K": 70, "100 K": 68, "200 K": 60, "298 K": 45, "600 K": -36, "1000 K": -199}, "vibrational_entropy_J_per_K_mol_atoms": {"50 K": 1.1, "100 K": 4.2, "200 K": 11.4, "298 K": 18.0, "600 K": 32.8, "1000 K": 44.9}, "isochoric_heat_capacity_J_per_K_mol_atoms": {"50 K": 2.6, "100 K": 6.8, "200 K": 14.3, "298 K": 18.6, "600 K": 23.0, "1000 K": 24.2}, "isochoric_specific_heat_at_298_K_J_per_g_K": 0.387, "mean_on_site_force_constant_N_per_m": {"Gd": 206, "Al": 301, "O": 215}, "rms_displacement_along_one_axis_at_298_K_Å": {"Gd": 0.065, "Al": 0.058, "O": 0.07}, "rms_displacement_along_one_axis_at_0_K_Å": {"Gd": 0.031, "Al": 0.042, "O": 0.053}, "rms_displacement_by_axis_at_298_K_Å": {"Gd": {"a": 0.065, "b": 0.062, "c": 0.067}, "Al": {"a": 0.056, "b": 0.061, "c": 0.057}, "O": {"a": 0.068, "b": 0.072, "c": 0.07}}}, "structure": {"cell": {"a": 5.243, "b": 7.415, "c": 5.298, "beta": 90.17}, "sites": [["Gd", "1a", 0, 0, 0], ["Gd", "1a", 0.4848, 0, 0.5013], ["Gd", "1b", 0.4994, 0.5, 0.5746], ["Gd", "1b", 0.9855, 0.5, 0.0781], ["Al", "2c", 0.4931, 0.2511, 0.0383], ["Al", "2c", 0.9919, 0.2515, 0.5392], ["O", "1a", 0.5633, 0, 0.0547], ["O", "1a", 0.9211, 0, 0.5516], ["O", "1b", 0.422, 0.5, 0.0233], ["O", "2c", 0.2094, 0.2144, 0.2553], ["O", "2c", 0.2766, 0.2126, 0.7536], ["O", "2c", 0.7098, 0.2891, 0.3228], ["O", "2c", 0.7767, 0.2862, 0.823]], "relaxed_in": "r²SCAN", "starting_structure": "a calculated one from the Open Quantum Materials Database"}, "ground_state": {"method": "r²SCAN", "program": "dft", "energy_above_hull_meV_per_atom": 75, "magnetic_order": "ferrimagnetic"}, "notes_on_the_results": {"notes": ["The zone's boundary is listed only where a wave doubles the cell. The softest mode there has 93% of its kinetic energy on Gd. Gd moves furthest.", "The remaining notes are on the crystal's structure and ground state.", "Its opposed Gd moments are equal, as in an antiferromagnet, and it counts as ferrimagnetic only because no symmetry relates their sites."]}, "run_times": {"this_property": ["r²SCAN single point, 277 runs (spin-polarised): from 38 s (19 atoms, 192 k-points) to 2.5 min (38 atoms, 96 k-points) on 16 vCPUs (AMD EPYC), summing to 8.0 h.", "PBEsol single point (19 atoms, 54 k-points, spin-polarised): 28 s on 4 vCPUs (AMD EPYC).", "PBEsol single point, 2 runs (19 atoms, spin-polarised): 21 s (192 k-points) and 24 s (200 k-points) on 16 vCPUs (AMD EPYC).", "PBEsol relaxation (19 atoms, 96 k-points, spin-polarised, 5 steps): 20 s on 16 vCPUs (AMD EPYC).", "PBEsol single point with band energies, 2 runs (19 atoms, 200 k-points, spin-polarised): 25 s (bands at 31 k-points) and 62 s (bands at 189 k-points) on 16 vCPUs (AMD EPYC).", "PBEsol DFPT permittivity and Born charges with their ground state (19 atoms, 200 k-points, 1,440-point k-mesh for the field's response in a reduced basis, spin-polarised): 9.2 min on 32 vCPUs (AMD EPYC).", "phonopy, phonon spectrum and thermal properties from given force constants (19 atoms): 19 s on 4 vCPUs (Intel Xeon).", "phonopy, phonon density of states from given force constants (19 atoms): 6 s on 4 vCPUs (Intel Xeon).", "phonopy, phonon dispersion from given force constants (19 atoms): 2 s on 4 vCPUs (Intel Xeon).", "Together these used 133 vCPU-hours."]}}